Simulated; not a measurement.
{"formula": "Sr6Sn2O", "space_group": "P2_1/c", "property": "spin–orbit splittings at the band edges", "method": {"name": "r²SCAN with spin–orbit coupling", "program": "dft", "known_error": "In our tests on 11 semiconductors with no atom heavier than tellurium, r²SCAN's split-off energies were typically 5% under the measured ones (in Carrier and Wei, arXiv:cond-mat/0403409), while its gaps are usually too narrow, and its spin splittings have had only one test against measurement (Sakano et al., arXiv:1205.3005)."}, "notes": ["The bands, and so the gap, were made self-consistent with spin–orbit coupling, with no atom moved.", "The crystal has an inversion, which with time reversal keeps every level twofold, so no band's spins are split.", "Coordinates of k are in the reciprocal axes of the conventional cell."], "caution": "The crystal's structure or ground state is in some doubt; see the notes after the results.", "values": {"r²SCAN_gap_without_the_coupling_eV": 0.28, "r²SCAN_gap_with_the_coupling_eV": 0.28, "valence_top_at": "zone-boundary point k = (0.5, 0, 0)", "conduction_bottom_at": "Γ", "valence_spin_splitting_meV": 0, "valence_spin_splitting_coefficient_α_eV_Å": 0, "conduction_spin_splitting_meV": 0, "conduction_spin_splitting_coefficient_α_eV_Å": 0}, "structure": {"cell": {"a": 7.499, "b": 7.459, "c": 12.954, "beta": 125.36}, "sites": [["Sr", "4e", 0.1986, 0.2381, 0.4749], ["Sr", "4e", 0.2357, 0.7244, 0.4743], ["Sr", "4e", 0.2921, 0.0028, 0.2428], ["Sn", "4e", 0.2473, 0.0127, 0.7498], ["O", "2a", 0, 0, 0]], "relaxed_in": "r²SCAN", "starting_structure": "a calculated one from the Alexandria database"}, "ground_state": {"method": "r²SCAN", "program": "dft", "energy_above_hull_meV_per_atom": 69, "magnetic_order": "none"}, "notes_on_the_results": {"notes": ["Without the coupling, neither edge is a threefold level that lies clear of the other bands, so no split-off energy is given.", "The remaining notes are on the crystal's structure and ground state.", "In r²SCAN, a gap as narrow as this crystal's is often half the real one, or less."]}, "run_times": {"this_property": ["r²SCAN+SOC single point with band energies (18 atoms, 36 k-points, with a search for the band edges over many further k-points): 46 s on 16 vCPUs (AMD EPYC)."]}}